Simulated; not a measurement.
{"formula": "Ag6Mo10O33", "space_group": "P-1", "property": "point defect", "of": {"defect": "interstitial H"}, "method": {"name": "r²SCAN supercell at one k-point, searched from several starting structures in PBEsol, corrected for its size, and set against HSE06's band edges", "program": "VASP 6.6.1, with our DFT code for the band edges and the permittivity, and pydefect 0.10.1 for the correction"}, "notes": ["Charges from +1 to −1 were calculated, in a supercell of 98 atoms whose images lie 9.5 Å apart. There, at one mean-value k-point, away from Γ, VASP relaxed 13 defect structures with PBEsol, and then, with r²SCAN, the best at each charge that the defect held. A relaxation stops, often at its first step in the second functional, once it is predicted to gain under 4 meV more in the first or 8 meV in the second, and that gain is counted. One that runs out of steps may have up to 50 meV left. The size correction (after Kumagai and Oba) uses a static permittivity of 12 to 30 by axis.", "Only its likeliest places were calculated, so a lower one may have been missed. Only the nearest neighbours are listed, so longer bonds may be left out. In such a compound of Mo, HSE06's gap may be too wide as well as too narrow, and the levels' depths err with it. The edges' error also passes into the formation energies of charged states, and of those with a shallow or localised carrier.", "The remaining notes are on the crystal's structure and ground state.", "r²SCAN puts Cu's and Ag's filled d levels too high, so such a compound's gap is typically 0.8 to 1.5 eV too narrow, and can close."], "caution": "Some of these results are doubtful; see the notes after them.", "values": {"host_band_gap_eV": 3.12, "stable_charges": [1, 0], "further_charges_may_be_stable": true, "transition_levels": [{"charges": "+1/0", "above_valence_band_eV": 2.03, "below_conduction_band_eV": 1.09, "kind": "electron localised at the defect"}], "formation_energy_with_fermi_level_at_valence_band_top_eV": {"+1": -1.34, "0": 0.69}, "formation_energy_with_fermi_level_in_mid_gap_eV": 0.22, "growth_for_these_energies": {"chemical_potentials_from_elements_at_0_K_eV": {"H": -1.04}, "in_equilibrium_with": ["the phases into which the crystal would decompose, in its place", "elemental Ag", "solid MoO₃ from the Materials Project", "solid Ag₄Mo₅O₁₇ (structure by analogy)", "solid MoO₃·2H₂O from the Materials Project"]}, "unpaired_electrons": {"+1": 0, "0": 1}, "capture_of_a_carrier": {"charge_before": 0, "captures": "hole", "zero_phonon_line_eV": 2.03, "relaxation_energy_eV": 0.57, "mean_phonon_energy_meV": 79, "huang_rhys_factor": null, "classical_barrier_to_nonradiative_capture_eV": 0.94, "emission_peak_if_radiative_eV": 1.46, "emission_width_at_300_K_eV": 0.52}}, "structure": {"cell": {"a": 7.527, "b": 8.18, "c": 11.269, "alpha": 83.68, "beta": 77.36, "gamma": 74.75}, "sites": [["Ag", "2i", 0.1606, 0.478, 0.2098], ["Ag", "2i", 0.347, 0.0146, 0.2474], ["Ag", "2i", 0.494, 0.4472, 0.7621], ["Mo", "2i", 0.0678, 0.7647, 0.5074], ["Mo", "2i", 0.1505, 0.2041, 0.97], ["Mo", "2i", 0.182, -0.0007, 0.6842], ["Mo", "2i", 0.2904, 0.797, 0.9836], ["Mo", "2i", 0.4348, 0.2281, 0.4922], ["O", "1a", 0, 0, 0], ["O", "2i", 0.0302, 0.0115, 0.3764], ["O", "2i", 0.0373, 0.6201, 0.6264], ["O", "2i", 0.0993, 0.1713, 0.7742], ["O", "2i", 0.1054, 0.6686, 0.0218], ["O", "2i", 0.1787, 0.2122, 0.1181], ["O", "2i", 0.1778, 0.6512, 0.3814], ["O", "2i", 0.1864, 0.1756, 0.5188], ["O", "2i", 0.215, 0.8273, 0.7879], ["O", "2i", 0.2574, 0.3539, 0.8887], ["O", "2i", 0.2937, 0.8242, 0.5303], ["O", "2i", 0.327, 0.8006, 0.1301], ["O", "2i", 0.3484, 0.0065, 0.9208], ["O", "2i", 0.3915, 0.3826, 0.5917], ["O", "2i", 0.4049, 0.3306, 0.3531], ["O", "2i", 0.4432, 0.0148, 0.6216], ["O", "2i", 0.4839, 0.6509, 0.9147]], "relaxed_in": "r²SCAN", "starting_structure": "a calculated one from the Materials Project"}, "ground_state": {"method": "r²SCAN", "program": "our DFT code", "energy_above_hull_meV_per_atom": 15, "magnetic_order": "none"}, "notes_on_the_results": {"notes": ["Aligned by the mean electrostatic potential, HSE06's valence-band top lies 0.76 eV below r²SCAN's, and its conduction-band bottom 0.36 eV above r²SCAN's, whose gap is 2.00 eV with the supercell's settings. Unless it is said below, a deep level stays put while those edges move, so its depth changes by that edge's shift.", "At the level (+1/0) the electron is localised on a single Mo (one with 6 O neighbours). Its energy is taken from the orbital that it fills, in the distorted cell with that orbital empty, since r²SCAN would spread it out, and moves with the conduction-band bottom from r²SCAN to HSE06. It isn't known whether the defect can turn negative, since no starting structure put a second electron into the first one's distortion.", "At a charge of +1, it has 1 O at 1.05 Å. At a charge of 0 the defect has the localised electron. 67% of its orbital is on one Mo. The Mo's 6 bonds to O, of 1.72 to 2.36 Å, change by between −0.10 and +0.19 Å. A bond breaks between one H and one O, which part from 1.05 to 1.75 Å.", "By these energies the crystal can't form from O₂ at 1000 K and 1 bar (−1.10 eV for O), so, of the growths that its competing phases allow, the one that needs the least of that gas is taken, whether or not it is the best. These energies put the crystal 15 meV per atom above its competing phases of other formulas, which is within the functional's error, so it is taken as level with them, which narrows the chemical potentials' range or fixes them. From H₂ gas at 1000 K and 1 bar, whatever else that would form, H⁺ costs −1.67 eV with the Fermi level at the valence-band top.", "At a charge of 0 the defect can capture a hole from the valence-band top, which frees 2.03 eV. The atoms then move, by 6.5 amu^½ Å in mass-weighted distance, and give 0.57 eV to phonons, so the emission peaks at 1.46 eV. Of that relaxation, 0.21 eV is the correction for the cell's size, mostly for the ions' polarisation beyond it. The motion and its forces are only those within the cell. By the forces that set off that motion, the phonons' mean energy is 79 meV, and so the Huang–Rhys factor is 7.2. That makes the band 0.50 eV wide at half its height in the cold, and 0.52 eV at 300 K. The two states' parabolas cross 0.94 eV up, which is the classical barrier to capture without light. Any error in HSE06's gap passes into these energies. Stiff modes rule the phonons' mean energy, and far softer ones the atoms' motion, so that Huang–Rhys factor can't be trusted. The hole is taken from its band's edge, though by this method it first traps itself in this crystal, by 0.72 eV, which would lower the zero-phonon line by as much. In our tests in GaN, this method's emission peaks were 0.15 to 0.9 eV too low.", "By this method an electron also traps itself in the perfect crystal, by 0.36 eV, so no more than the rest of its depth binds it to the defect.", "With the Fermi level at the valence-band top, the formation energy is 5.20 eV at a charge of −1. By these runs that charge is never stable, and in a larger cell the defect may not keep it.", "Steam and hydrogen's other gaseous compounds are counted only as solids at 0 K, so in a crystal that hydrogen reduces easily the true formation energy is higher. With the Fermi level less than 1.34 eV above the valence-band top its energy is below zero, so it would form until it had pushed the Fermi level back."], "on_the_method": {"known_error": "This sort of defect wasn't checked systematically, but donors' levels deeper than 0.1 eV were 0.4 eV from measured ones on average, and anion vacancies' 0.6 eV; formation energies were 0.5 eV off for Schottky and Frenkel pairs, nearly all in halides, and a like calculation of neutral oxygen vacancies was 0.8 eV off."}}, "run_times": {"this_property": ["Our DFT code, r²SCAN single point (49 atoms, 18 k-points): 11 s on 16 vCPUs (AMD EPYC).", "Our DFT code, HSE06 single point with band energies (49 atoms, 18 k-points, bands at 4 k-points): 8.1 min on 32 vCPUs (AMD EPYC).", "Our DFT code, r²SCAN single point with band energies (49 atoms, 32 k-points, bands at 4 k-points): 18 s on 16 vCPUs (AMD EPYC).", "Our DFT code, r²SCAN DFPT Γ-point phonons, permittivity and Born charges with their ground state (49 atoms, 32 k-points, further k-points of its own for the field's response): 8.8 min on 16 vCPUs (AMD EPYC).", "Our DFT code, r²SCAN DFPT Γ-point phonons with their ground state (49 atoms, 96 k-points): 34 min on 16 vCPUs (AMD EPYC).", "pydefect, finite-size charge corrections, 18 runs: 2 to 6 s each on 4 vCPUs (Intel Xeon), summing to 63 s.", "Its runs, timed or not, include those on the perfect crystal, and any on an element, but not those behind its hull of competing phases."]}}